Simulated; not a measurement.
{"formula": "Na3AcSc2Te6", "space_group": "C2/m", "property": "Bader charges", "method": {"name": "r²SCAN+rVV10, with Bader's analysis of the density", "program": "our DFT code", "known_error": "In our tests on over 100 crystals, our DFT code's and VASP's mean charges of an element differed by 0.01 e in the median, and by about 0.3 e at most, in perchlorates, where our DFT code's match a calculation with all the electrons."}, "notes": ["A Bader charge is not an oxidation state: in a salt it's usually smaller, and in an alloy it also counts how the atoms share the space.", "Our own script averages the atoms' charges, and gives any maximum of the density on a bond between two like atoms of a non-metal or metalloid to those atoms.", "The values leave out spin–orbit coupling.", "The remaining notes are on the crystal's structure and ground state.", "The gap in r²SCAN+rVV10 is typically 20 to 30% too narrow, by our tests.", "With spin–orbit coupling a gap in r²SCAN+rVV10 is usually too narrow, so it needn't be nearer the real one than the gap without."], "structure": {"cell": {"a": 7.621, "b": 13.226, "c": 7.855, "beta": 109.28}, "sites": [["Na", "2a", 0, 0, 0], ["Na", "4g", 0, 0.343, 0], ["Sc", "4h", 0, 0.1685, 0.5], ["Ac", "2d", 0, 0.5, 0.5], ["Te", "4i", 0.214, 0, 0.7307], ["Te", "8j", 0.2394, 0.1819, 0.268]], "relaxed_in": "r²SCAN+rVV10", "starting_structure": "a calculated one from the Alexandria database"}, "values": {"mean_charges_e": {"Na": 0.85, "Sc": 1.73, "Ac": 1.89, "Te": -1.32}, "mean_basin_volumes_Å3": {"Na": 10.2, "Sc": 12.2, "Ac": 26.5, "Te": 48.7}}, "ground_state": {"method": "r²SCAN+rVV10", "program": "our DFT code", "energy_above_hull_meV_per_atom": 29, "magnetic_order": "none"}, "run_times": {"this_property": ["Our DFT code, r²SCAN+rVV10 single point with Bader charges (12 atoms, 108 k-points): 11 s on 16 vCPUs (AMD EPYC)."]}}